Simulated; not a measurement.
{"formula": "La2CuGa3Al4", "space_group": "P-4m2", "property": "orbital make-up of the electronic states", "method": {"name": "r²SCAN, with Löwdin's projections of the states", "program": "our DFT code", "known_error": "In our tests on 61 crystals, our DFT code and VASP agreed within 0.05 eV on a centre and 1 point on a share nine times in ten, but another choice of orbitals often changes a share by 10 to 60% of itself, and typically moves a centre by 0.1 eV, or by 0.3 for an early metal's d and 0.7 for a metal's p."}, "notes": ["Our DFT code projects the states on free atoms' orbitals, made orthogonal by Löwdin's method, and our own script averages over energy, so counts and shares are approximate.", "A shell's centre is the mean energy of the middle 80% of its filled states, over all its element's atoms, and its marks are the means around their 10% and 90% points. Its count includes its share of the bonds, so a formally empty shell has one too.", "Energies are from the Fermi level, and states are counted down to −12 eV, or −17 for La 5d, Ga 4s, Ga 4p and Al 3p. A shell may have gaps between its marks, so its centre is a mean and needn't be a level. Weight in a distant band can pull a mark far out, and the centre too.", "Densities of states are of both spins, and are converged to about 5%, except beside narrow peaks and in dips. Those at the Fermi level are averaged over about 0.1 eV, so beside a steep edge they take in its tail.", "The rest of the states lies in shells that aren't named, such as most elements' outer s, or in no orbital, as between the atoms. Most metals' empty p shells aren't projected on, so their neighbours' counts and shares take in part of that weight.", "The d shell of La is wide enough to take in part of the neighbours' states, so its weight in the filled states and at the Fermi level can be too high.", "The f shell of La is empty in the free atom, so its count is mixed in from other states, and its weight in the filled states and at the Fermi level depends much on the projection."], "values": {"filled_shells": {"La 5d": {"electrons_per_atom": 2.2, "centre_eV": -2.5, "lower_mark_eV": -6.9, "upper_mark_eV": -0.5}, "La 4f": {"electrons_per_atom": 0.2, "centre_eV": -1.68, "lower_mark_eV": -4.7, "upper_mark_eV": -0.2}, "Cu 3d": {"electrons_per_atom": 9.7, "centre_eV": -3.48, "lower_mark_eV": -4.0, "upper_mark_eV": -2.7}, "Ga 4s": {"electrons_per_atom": 1.0, "centre_eV": -7.34, "lower_mark_eV": -9.5, "upper_mark_eV": -3.3}, "Ga 4p": {"electrons_per_atom": 2.3, "centre_eV": -3.35, "lower_mark_eV": -6.7, "upper_mark_eV": -1.0}, "Al 3p": {"electrons_per_atom": 2.0, "centre_eV": -3.59, "lower_mark_eV": -8.3, "upper_mark_eV": -1.0}}, "states_at_the_fermi_level_per_eV_per_atom": 0.23, "mean_states_per_eV_per_atom_in_ranges_from_the_fermi_level": {"−1.5 to 0 eV": 0.35, "−0.3 to 0 eV": 0.26, "0 to 0.3 eV": 0.22, "0 to 1.5 eV": 0.53}, "shares_at_the_fermi_level_percent": {"La 5d": 30, "Ga 4p": 23, "Al 3p": 19, "La 4f": 7, "Ga 4s": 4, "Cu 3d": 2, "the rest": 14}, "states_at_the_fermi_level_per_eV_per_atom_of_its_element": {"La 5d": 0.35, "La 4f": 0.085, "Cu 3d": 0.043, "Ga 4s": 0.031, "Ga 4p": 0.18, "Al 3p": 0.11}}, "structure": {"cell": {"a": 4.318, "c": 10.651}, "sites": [["La", "2g", 0, 0.5, 0.2437], ["Cu", "1a", 0, 0, 0], ["Ga", "1b", 0.5, 0.5, 0], ["Ga", "2g", 0, 0.5, 0.6396], ["Al", "1c", 0.5, 0.5, 0.5], ["Al", "1d", 0, 0, 0.5], ["Al", "2g", 0, 0.5, 0.8776]], "relaxed_in": "r²SCAN", "starting_structure": "a calculated one from the Alexandria database"}, "ground_state": {"method": "r²SCAN", "program": "our DFT code", "energy_above_hull_meV_per_atom": 36, "magnetic_order": "none"}, "notes_on_the_results": {"notes": ["Within 1.5 eV of the Fermi level the density of states, per eV and atom and averaged over about 0.1 eV, is highest (0.93) at the upper end of that range. Within 1.5 eV of the Fermi level it is lowest (0.19) at +0.10 eV."]}, "run_times": {"this_property": ["Our DFT code, r²SCAN single point with density of states (10 atoms, 256 k-points, 1,575-point k-mesh for the density of states): 31 s on 16 vCPUs (AMD EPYC)."]}}